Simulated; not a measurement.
{"formula": "ScNpZrO6", "space_group": "P4_2nm", "property": "refractive index and optical absorption", "method": {"name": "r²SCAN by independent particles, moved to HSE06's gap, without excitons, local fields, phonons or spin–orbit coupling", "program": "dft", "known_error": "We have no test on magnets, and in our tests on 54 other crystals with direct gaps over 1.2 eV, it missed the refractive index measured below the gap by 3% on average."}, "notes": ["Spin–orbit coupling, which is left out, splits a partly filled f shell, and may change the gap and this spectrum markedly.", "The onsets share the error of HSE06's gap. We have no test on such magnets, and in our tests on four magnetic dioxides of actinides HSE06 missed the measured gap by 0.3 eV on average.", "Coordinates of k are in the reciprocal axes of the conventional cell.", "The remaining notes are on the crystal's structure and ground state.", "A partly filled 5f shell has several states in r²SCAN, and a calculation can end in one that is up to 0.1 eV per atom above the lowest, with another gap and another ranking of the magnetic orders.", "The ground state's moments on neptunium are the spins alone, without the orbital moments that spin–orbit coupling brings. The real moments on neptunium, and their order, may be quite different, or they may vanish.", "r²SCAN puts the filled 5f levels of neptunium too high and the empty ones too low, so the real gap may be much wider than r²SCAN's, as it was by 1.5 to 2 eV in our tests of three dioxides.", "With spin–orbit coupling a gap in r²SCAN is usually too narrow, so it needn't be nearer the real one than the gap without.", "r²SCAN can choose the wrong magnetic order, or give one to a crystal that really has none."], "caution": "Some of these results are doubtful; see the notes after them.", "structure": {"cell": {"a": 4.922, "c": 9.864}, "sites": [["Sc", "2a", 0, 0, 0], ["Np", "2a", 0, 0, 0.3358], ["Zr", "2a", 0, 0, 0.6732], ["O", "4c", 0.1873, 0.1873, 0.8351], ["O", "4c", 0.1909, 0.1909, 0.5041], ["O", "4c", 0.1934, 0.1934, 0.1687]], "relaxed_in": "r²SCAN", "starting_structure": "a calculated one from the Alexandria database"}, "values": {"refractive_index_at_long_wavelengths": 2.06, "electronic_permittivity": 4.24, "refractive_index_at_589_nm": 2.1, "refractive_index_at_589_nm_by_polarisation": {"across c": 2.05, "along c": 2.21}, "birefringence_at_long_wavelengths": 0.154, "birefringence_at_589_nm": 0.162, "abbe_number": 31, "onset_of_direct_absorption_at_1_per_μm_eV": 3.37, "onset_above_band_gap_eV": 0.21, "onset_of_direct_absorption_at_10_per_μm_eV": 3.84, "direct_absorption_at_589_nm_per_μm": 0, "efficiency_of_an_ideal_solar_cell_0.5_μm_thick_by_direct_absorption_percent": 1.4}, "ground_state": {"method": "r²SCAN", "program": "dft", "energy_above_hull_meV_per_atom": 55, "magnetic_order": "ferromagnetic", "kind_of_order_is_decided_in_this_method": false}, "notes_on_the_results": {"notes": ["Every transition is moved up by 2.15 eV, which makes the least direct gap 3.23 eV, as in HSE06. The band gap in HSE06 is 3.16 eV, and without phonons nothing is absorbed between the two.", "The transition across r²SCAN's least direct gap, at a point near k = (0.17, 0.17, 0), is forbidden or nearly so: its Kane energy 2|p|²/m is under 0.01 eV. No transition at that point up to 3.0 eV higher has a mean Kane energy of 1 eV.", "The polarisations' onsets lie close together: their spread, from where one reaches 1 per μm to where all do, is 0.02 eV.", "Up to 10 eV, the mean ε₂, smoothed by 0.1 eV, has peaks of 0.61 at 3.9 eV, 4.4 at 6.9 eV and 6.9 at 8.4 eV.", "Sunlight (AM1.5G) offers 1.2 mA/cm² above the band gap of 3.16 eV, of which a film 500 nm thick on a mirror, with no reflection at its front, absorbs 0.5 by direct transitions. With only the radiative loss of a perfect absorber with that gap, a film's efficiency would be 1.4%. That is as uncertain as the absorption near the edge.", "The shift exceeds the gap that it corrects, so the strength of the absorption near the edge is uncertain. Where that absorption is strong, the index is uncertain too, even at long wavelengths. In a magnet one shift for all transitions is crude, and those within an ion's own shell, which colour many such crystals, are missing. With Np, spin–orbit coupling could lower the edge by anything from almost nothing to about 1.2 eV, and no value from this spectrum is corrected for that. If p, d or f levels of Np form a band edge, spin–orbit coupling mixes them, which can brighten a weak or forbidden transition, though not one that parity forbids. r²SCAN misplaces the f levels of Np, so the transitions from or to them are unreliable.", "The remaining notes are on the crystal's structure and ground state.", "The magnetic order is undecided, since the lowest states are too close to rank with confidence.", "The gap depends on the order: in r²SCAN and on the same k-points, another state, with opposed spins and no net moment, has a gap that is 0.09 eV wider."]}, "run_times": {"this_property": ["HSE06 single point with band energies, 2 runs (18 atoms, 75 k-points, bands at 7 k-points, spin-polarised): 9.8 to 17 min each on 16 vCPUs (Intel Xeon).", "PBEsol+U single point, 2 runs (18 atoms, 18 k-points, spin-polarised): 35 to 37 s each on 4 vCPUs (Intel Xeon).", "PBEsol+U search for the lowest filling of the orbitals (18 atoms, 18 k-points, spin-polarised, light settings): 5.6 min on 4 vCPUs (Intel Xeon).", "r²SCAN single point with independent-particle optics, 2 runs (18 atoms, 200 k-points, spin-polarised): 29 s (1 k-point for the optics, 68 empty bands) and 10 min (97 empty bands, k·p interpolation between the k-points) on 16 vCPUs.", "Together these used 10 vCPU-hours."]}}